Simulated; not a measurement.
{"formula": "SrCa6Mg6", "space_group": "Immm", "property": "Bader charges", "method": {"name": "r²SCAN, with Bader's analysis of the density", "program": "our DFT code", "known_error": "In our tests on over 100 crystals, our DFT code's and VASP's mean charges of an element differed by 0.01 e in the median, and by about 0.3 e at most, in perchlorates, where our DFT code's match a calculation with all the electrons."}, "notes": ["Sites are numbered by element in the order of the structure's list, and are given only where an element's atoms differ by 0.05 e or more.", "A Bader charge is not an oxidation state: in a salt it's usually smaller, and in an alloy it also counts how the atoms share the space.", "Our own script averages the atoms' charges, and gives any maximum of the density on a bond between two like atoms of a non-metal or metalloid to those atoms.", "Electrons between the atoms, as in an electride, count as an atom's unless the density has a maximum there."], "structure": {"cell": {"a": 6.556, "b": 11.514, "c": 11.649}, "sites": [["Sr", "2a", 0, 0, 0], ["Ca", "4g", 0, 0.347, 0], ["Ca", "4h", 0, 0.3147, 0.5], ["Ca", "4i", 0, 0, 0.34], ["Mg", "4j", 0.5, 0, 0.2321], ["Mg", "8k", 0.25, 0.25, 0.25]], "relaxed_in": "r²SCAN", "starting_structure": "a calculated one from the Alexandria database"}, "values": {"mean_charges_e": {"Sr": 1.14, "Ca": 1.11, "Mg": -1.3}, "charges_of_unlike_sites_e": {"Ca1": 1.08, "Ca2": 1.1, "Ca3": 1.15, "Mg1": -1.24, "Mg2": -1.33}, "mean_basin_volumes_Å3": {"Sr": 28.5, "Ca": 20.9, "Mg": 47.6}}, "ground_state": {"method": "r²SCAN", "program": "our DFT code", "energy_above_hull_meV_per_atom": 54, "magnetic_order": "none"}, "run_times": {"this_property": ["Our DFT code, r²SCAN single point with Bader charges (13 atoms, 256 k-points): 17 s on 16 vCPUs (AMD EPYC)."]}}